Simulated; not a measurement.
{"what": "The passage of one Ir atom through monolayer 1H-WS₂ with two neighbouring S vacancies in the upper face.", "series": ["Metals through monolayer 1H-WS₂ with two neighbouring S vacancies in the upper face (the metal changes)", "Ir through openings in monolayer 1H-WS₂ (the opening changes)"], "method": "Plane-wave PAW DFT in our DFT code, with a smooth cutoff about 570 eV, Gaussian smearing of 0.01 eV, a dipole correction and a search for lower electronic states at each minimum and top. Structures, and every value that names no other method, are from r²SCAN+rVV10 on Γ alone, at its own lattice constant. The values of HSE06+rVV10, rev-vdW-DF2, RPBE are single points at those structures, and not their own minima or saddles. HSE06's rVV10 has our DFT code's own fitted damping. RPBE has no dispersion. Each value under energies includes the change that r²SCAN+rVV10 gave on a Γ-centred 3×3 k-mesh. The periodic cell is neutral, with one guest, and the sheet free-standing, with no substrate, metal film or field. Energies are static, with no zero-point or thermal terms, and with collinear spin and no spin–orbit coupling.", "search": "The learned potential PET-MAD-S 1.6 proposed the structures: it dropped the atom on up to ten spots of each face (or of one, where they're alike) and put it at 16 random places in the sheet, all within 2.3 Å of the defect's middle, and relaxed 14 ways through, of which 3 had their minima relaxed in DFT. The minima and tops given here were then relaxed in r²SCAN+rVV10, with every atom free and the cell fixed, the tops by a climbing elastic band. The atom was also dropped into the widest channel in r²SCAN+rVV10 itself. The path is the lowest over all those hops, which may be joined through copies by symmetry. Hops that looked far lower than the highest weren't climbed. No path was tried on which the atom stays behind in place of one of the sheet's, so a lower route may exist.", "lab_check": "The barriers are unchecked, as we found no measured one for a metal's passage through a known opening. Against related measurements, mostly on supported sheets or bulk crystals, r²SCAN+rVV10 missed two of our marks. Taking a top under the free atom's energy plus 0.3 eV as passable, it gave 4 of 5 reported outcomes (3 of them inferred with DFT's help), but not the only one that was blocked, Au at bilayer silica. For K on graphene it gave a binding 46% (0.46 eV) stronger, and a height just over 7% lower, than those on graphite, against marks of 25% and 7%. It met our marks on 6 bond lengths in graphene's holes (1.2% off on average; 4 are EXAFS fits of N-doped carbon powders) and on adatoms' sites and magnetism (5 of 6 right, but not Co's site).", "known_errors": "The search can miss a lower path or minimum. A second one, with other random starts and twice the effort, moved 5 of 58 random cases' barriers by over 0.1 eV: one down by 0.4 eV (53%), and four up by 8 to 14%. Another learned potential led DFT to a barrier over 0.1 eV lower in 2 of 27 (by 4 to 5%), and to such a deeper minimum in 1 of 28 (by 7% of its binding). Cells about twice as large moved 10 barriers by 0.05 eV on average (1.5% of their mean, but 45% of the smallest), and their binding energies by up to 7%, though the cases that depend most on the k-mesh weren't among them. In 4 cases VASP, on the same structures, differed by up to 0.02 eV in the barrier (at most 8%) and up to 0.13 eV in the binding energy (29% of that one).", "definitions": "A minimum counts if the guest has pulled none of the sheet's atoms from its place and lies within 3.1 Å of the defect's axis, or else only where no other was found. A landing is the lowest such one that an atom dropped from that side relaxed into, which can lie within the sheet, or at which the proposed paths stopped at over 2.1 Å from the middle on that side, if the way from there has the same top. A barrier is the path's top over that landing, so it leaves out the energy to get away again afterwards. The binding energy is the free atom's and the empty sheet's, less that of the deepest minimum that counts, which needn't lie on the path. A height is over the sheet's middle plane, as that lies about the atom. The solid metal is fcc Ir.", "empty_sheet": {"cell": "W27S52", "unstrained_lattice_constant_A": 3.17, "faces_are_alike": false, "widest_straight_channel_radius_to_the_nuclei_A": 1.66, "cell_moment_muB": {"r²SCAN+rVV10": 0.0, "HSE06+rVV10": 0.0, "rev-vdW-DF2": 0.0, "RPBE": 0.0}, "highest_filled_and_lowest_empty_level_from_the_upper_vacuum_eV": {"r²SCAN+rVV10": [-5.89, -4.6], "HSE06+rVV10": [-6.15, -4.44]}, "about": "This is the lowest form that was found from starts near the plain cut. One whose atoms have hopped to other sites could be lower.", "largest_move_as_the_opening_relaxed_A": 0.27}, "free_atom_moment_muB": {"r²SCAN+rVV10": 3.0, "HSE06+rVV10": 3.0, "rev-vdW-DF2": 3.0, "RPBE": 3.0}, "outcome": "The highest hop stays outside the sheet, on one face, so the crossing itself is easier than the barrier.", "energies": {"barrier_from_above_eV": {"r²SCAN+rVV10": 4.07, "HSE06+rVV10": 4.14, "rev-vdW-DF2": 3.9, "RPBE": 3.6}, "barrier_from_below_eV": {"r²SCAN+rVV10": 1.43, "HSE06+rVV10": 1.42, "rev-vdW-DF2": 1.34, "RPBE": 1.25}, "binding_energy_eV": {"r²SCAN+rVV10": 5.79, "HSE06+rVV10": 5.7, "rev-vdW-DF2": 5.98, "RPBE": 4.75}, "top_over_the_free_atom_eV": {"r²SCAN+rVV10": -1.71, "HSE06+rVV10": -1.56, "rev-vdW-DF2": -2.08, "RPBE": -1.16}, "deepest_minimum_over_the_solid_metal_eV": {"r²SCAN+rVV10": 1.8}, "top_over_the_solid_metal_eV": {"r²SCAN+rVV10": 5.87}, "deepest_minimum_over_an_adatom_on_the_perfect_sheet_eV": {"r²SCAN+rVV10": -2.98, "HSE06+rVV10": -3.01, "rev-vdW-DF2": -2.9, "RPBE": -2.69}, "top_over_an_adatom_on_the_perfect_sheet_eV": {"r²SCAN+rVV10": 1.1, "HSE06+rVV10": 1.13, "rev-vdW-DF2": 1.0, "RPBE": 0.9}}, "agreement": {"barrier_from_above": "The 4 functionals span 0.54 eV (13% of r²SCAN+rVV10's value), and agree on the sign.", "binding_energy": "The 4 functionals span 1.23 eV (21% of r²SCAN+rVV10's value), and agree on the sign.", "top_over_the_free_atom": "The 4 functionals span 0.92 eV (54% of r²SCAN+rVV10's value), and agree on the sign."}, "rates": {"about": "log₁₀ of the passages a second of an atom at the upper landing, by Arrhenius's law with an assumed, and not calculated, attempt frequency of 10¹³ per second. It leaves out getting away on the far side, and the atom's leaving by easier ways.", "at_100_C": {"r²SCAN+rVV10": -42.0, "HSE06+rVV10": -42.9, "rev-vdW-DF2": -39.7, "RPBE": -35.6, "spread_in_decades": 7.3}, "at_400_C": {"r²SCAN+rVV10": -17.5, "HSE06+rVV10": -18.0, "rev-vdW-DF2": -16.2, "RPBE": -14.0, "spread_in_decades": 4.0}}, "landing_from_above": {"height_A": 1.75, "nearest_neighbours_A": {"W": [2.47, 2.52, 2.67]}, "guest_hirshfeld_moment_muB": 0.68, "guest_bader_charge_e": -0.43, "largest_move_of_a_sheet_atom_A": 0.11, "cell_moment_muB": {"r²SCAN+rVV10": 1.0, "HSE06+rVV10": 1.0, "rev-vdW-DF2": 1.0, "RPBE": 1.0}, "highest_filled_and_lowest_empty_level_from_the_upper_vacuum_eV": {"r²SCAN+rVV10": [-5.47, -5.0], "HSE06+rVV10": [-5.77, -4.63]}}, "landing_from_below": {"height_A": -2.66, "nearest_neighbours_A": {"S": [2.22, 2.23, 2.27], "W": [2.66]}, "guest_hirshfeld_moment_muB": 0.61, "guest_bader_charge_e": 0.17, "largest_move_of_a_sheet_atom_A": 0.23, "cell_moment_muB": {"r²SCAN+rVV10": 1.0, "HSE06+rVV10": 1.0, "rev-vdW-DF2": 1.0, "RPBE": 1.0}, "highest_filled_and_lowest_empty_level_from_the_upper_vacuum_eV": {"r²SCAN+rVV10": [-5.72, -5.18], "HSE06+rVV10": [-5.97, -4.88]}}, "top_of_the_path": {"height_A": -3.18, "nearest_neighbours_A": {"S": [2.25, 2.26, 2.63]}, "guest_hirshfeld_moment_muB": 0.67, "guest_bader_charge_e": 0.13, "largest_move_of_a_sheet_atom_A": 0.1, "cell_moment_muB": {"r²SCAN+rVV10": 1.0, "HSE06+rVV10": 1.0, "rev-vdW-DF2": 1.0, "RPBE": 1.0}, "highest_filled_and_lowest_empty_level_from_the_upper_vacuum_eV": {"r²SCAN+rVV10": [-5.09, -4.66], "HSE06+rVV10": [-5.28, -4.5]}, "energy_of_bending_the_sheet_alone_eV": 0.15}, "path": {"about": "From above to below, in r²SCAN+rVV10, without the finer mesh. Energies count from the landing from above, and the images' include the smearing's entropy.", "steps": [{"minimum_eV": 0.0, "height_A": 1.75, "nearest_neighbours_A": {"W": [2.47, 2.52, 2.67]}}, {"hop": "climbed", "top_eV": 3.54, "images_height_A": [1.75, 1.16, 1.16, 1.63, 0.9, 0.97, 0.35, -0.42, -0.47], "images_eV": [0.0, 2.39, 2.39, 0.24, 2.63, 2.96, 3.54, 2.69, 2.91], "images_cell_moment_muB": [1.0, 3.0, 3.0, 1.0, 1.0, 1.0, 1.0, 1.0, 1.0], "its_dips_relaxed": [{"minimum_eV": 0.0, "height_A": 1.75, "nearest_neighbours_A": {"W": [2.47, 2.52, 2.67]}}, {"minimum_eV": 2.69, "height_A": -0.42, "nearest_neighbours_A": {"S": [2.26, 2.33, 2.52, 2.56], "W": [2.46, 2.62, 2.78, 3.01]}}]}, {"minimum_eV": 2.91, "height_A": -0.47, "nearest_neighbours_A": {"S": [2.27, 2.33, 2.44, 2.52], "W": [2.44, 2.58, 2.78, 2.96]}}, {"hop": "climbed", "top_eV": 3.64, "images_height_A": [-0.47, -0.44, -0.61, -0.74, -1.13, -1.62, -2.19, -2.52, -2.65], "images_eV": [2.91, 2.73, 2.6, 2.63, 2.8, 3.24, 3.64, 3.15, 2.86], "images_cell_moment_muB": [1.0, 1.0, 1.0, 1.0, 1.0, 1.0, 1.0, 1.0, 1.0], "its_dips_relaxed": [{"minimum_eV": 2.38, "height_A": -0.61, "nearest_neighbours_A": {"W": [2.26, 2.74, 2.91, 3.0], "S": [2.35, 2.37, 2.38]}}]}, {"minimum_eV": 2.86, "height_A": -2.65, "nearest_neighbours_A": {"S": [2.21, 2.26, 2.26], "W": [2.61]}}, {"hop": "climbed", "top_eV": 4.06, "images_height_A": [-2.65, -2.86, -3.25, -3.18, -3.07, -2.91, -2.66], "images_eV": [2.86, 3.35, 3.88, 4.06, 3.9, 3.32, 2.63], "images_cell_moment_muB": [1.0, 1.0, 1.0, 1.0, 1.0, 1.0, 1.0]}, {"minimum_eV": 2.63, "height_A": -2.66, "nearest_neighbours_A": {"S": [2.22, 2.23, 2.27], "W": [2.66]}}], "crosses_this_far_from_the_axis_A": 1.5, "higher_paths_tops_eV": [4.18, 4.73]}, "structures": {"about": "Cartesian positions in Å, from r²SCAN+rVV10, of the guest and of 24 of the sheet's atoms about its way.", "cell": [[14.265, 8.236, 0.0], [-14.265, 8.236, 0.0], [0.0, 0.0, 17.0]], "empty": ["W 2.26 -0.50 -0.12", "S 3.82 -1.36 1.51", "S 3.96 -1.36 -1.60", "S -3.84 1.38 1.53", "S -3.96 1.39 -1.59", "W -0.72 -0.42 -0.20", "S 0.77 -1.39 -1.75", "W -2.30 2.25 -0.09", "S -0.82 1.36 -1.75", "S -2.33 4.03 1.52", "W 0.70 2.21 -0.12", "S 2.15 1.24 1.50", "S 2.37 1.37 -1.62", "S 0.73 3.99 1.51", "S 0.80 4.10 -1.60", "W 3.91 2.26 0.03", "W -2.32 -3.15 -0.02", "S -0.73 -4.01 1.53", "S -0.77 -4.12 -1.59", "W 0.80 -3.12 -0.10", "S 2.33 -4.03 1.52", "W -3.89 -0.43 -0.02", "S -2.17 -1.25 1.49", "S -2.35 -1.36 -1.65"], "landing_from_above": ["Ir -0.62 1.15 1.66", "W 2.30 -0.53 -0.10", "S 3.85 -1.39 1.52", "S 3.97 -1.36 -1.60", "S -3.91 1.37 1.57", "S -3.97 1.39 -1.56", "W -0.72 -0.51 -0.17", "S 0.81 -1.39 -1.76", "W -2.37 2.27 -0.01", "S -0.82 1.37 -1.65", "S -2.35 4.08 1.57", "W 0.78 2.27 -0.10", "S 2.24 1.25 1.51", "S 2.41 1.35 -1.61", "S 0.76 4.06 1.52", "S 0.79 4.15 -1.60", "W 3.94 2.26 0.02", "W -2.34 -3.18 -0.03", "S -0.72 -4.02 1.51", "S -0.78 -4.13 -1.61", "W 0.81 -3.13 -0.12", "S 2.33 -4.03 1.52", "W -3.92 -0.44 0.00", "S -2.23 -1.32 1.51", "S -2.39 -1.38 -1.64"], "landing_from_below": ["Ir 0.87 2.34 -2.81", "W 2.29 -0.52 -0.16", "S 3.82 -1.36 1.51", "S 3.99 -1.39 -1.60", "S -3.84 1.38 1.54", "S -3.98 1.40 -1.58", "W -0.72 -0.41 -0.23", "S 0.78 -1.40 -1.77", "W -2.32 2.28 -0.11", "S -0.90 1.33 -1.82", "S -2.33 4.04 1.52", "W 0.69 2.14 -0.16", "S 2.15 1.24 1.46", "S 2.50 1.28 -1.71", "S 0.72 3.94 1.44", "S 0.78 4.28 -1.74", "W 3.92 2.27 0.02", "W -2.32 -3.15 -0.01", "S -0.72 -4.00 1.54", "S -0.78 -4.13 -1.58", "W 0.80 -3.11 -0.10", "S 2.33 -4.03 1.53", "W -3.89 -0.42 -0.02", "S -2.15 -1.24 1.48", "S -2.37 -1.37 -1.65"], "top_of_the_path": ["Ir 0.54 0.32 -3.27", "W 2.28 -0.49 -0.09", "S 3.84 -1.37 1.52", "S 3.95 -1.34 -1.60", "S -3.85 1.39 1.53", "S -3.96 1.38 -1.59", "W -0.74 -0.43 -0.11", "S 0.75 -1.30 -1.72", "W -2.32 2.25 -0.11", "S -0.75 1.30 -1.72", "S -2.33 4.03 1.51", "W 0.71 2.21 -0.09", "S 2.18 1.26 1.52", "S 2.34 1.35 -1.65", "S 0.73 4.01 1.52", "S 0.81 4.09 -1.60", "W 3.92 2.26 0.05", "W -2.32 -3.15 0.00", "S -0.72 -4.03 1.53", "S -0.79 -4.12 -1.59", "W 0.79 -3.13 -0.11", "S 2.32 -4.04 1.51", "W -3.89 -0.44 0.00", "S -2.21 -1.28 1.54", "S -2.33 -1.35 -1.60"]}, "run_times": ["relaxation with r²SCAN+rVV10 in our DFT code (3 atoms): 5 s on 8 vCPUs (AMD EPYC).", "starting structures, relaxed by the learned potential PET-MAD-S 1.6 (79 atoms): 59 s on 4 vCPUs (AMD EPYC).", "r²SCAN+rVV10 relaxations in our DFT code, with searches for lower electronic states, 38 runs (79 to 80 atoms): 67 to 1,223 s each on 16 vCPUs (AMD EPYC).", "a search for resting places and paths, by the learned potential PET-MAD-S 1.6 (80 atoms): 2,137 s on 8 vCPUs (AMD EPYC).", "r²SCAN+rVV10 climbing elastic band in our DFT code, with a search for lower electronic states at its top, 10 runs (80 atoms): 1,297 to 3,499 s each on 16 vCPUs (AMD EPYC).", "single points in our DFT code, with searches for lower electronic states, by r²SCAN+rVV10, rev-vdW-DF2, RPBE, 5 runs (1 to 80 atoms): 139 to 921 s each on 16 vCPUs (AMD EPYC).", "HSE06+rVV10 single point in our DFT code, started from r²SCAN+rVV10's, with searches for lower electronic states, 5 runs (1 to 80 atoms): 32 to 47 s each on one H200.", "single points in our DFT code, with searches for lower electronic states, by r²SCAN+rVV10 (79 atoms): 154 s on 16 vCPUs (AMD EPYC).", "r²SCAN+rVV10 relaxation of the solid metal in our DFT code (1 atoms): 9 s on 8 vCPUs (AMD EPYC)."]}